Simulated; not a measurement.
{"formula": "RbTmO2", "space_group": "R-3m", "property": "core-level shift in X-ray photoemission", "of": {"line": "Rb 3d", "reference": "rubidium, in space group 229"}, "method": {"name": "r²SCAN without spin–orbit coupling, with a core electron taken out of one atom in a supercell of 64 atoms, and the valence electrons relaxed (ΔSCF). Our own script subtracts the reference crystal's result", "program": "VASP 6.6.1, with our DFT code and pydefect 0.10.1 for a charged supercell's images", "known_error": "In our tests on 16 lines of oxides with a gap, 11 shifts were 0.4 to 1.5 eV above the measured ones, by 1.1 on average, and the others, which were Ti's and those of the narrow-gap Bi₂O₂Se, were up to 0.8 below them."}, "notes": ["The hole leaves the supercell charged. The screening part includes a correction of +0.59 eV for its periodic images, with the electrons' permittivity of 3.2 to 3.5 that our DFT code gives in r²SCAN.", "Counted from the valence band's top, as the known error's measurements of such crystals are too, a shift tells as much of that top as of the atom's charge. Counted from the Fermi level, as most spectra are, the line would lie higher by up to that top's real distance from the conduction band. The top is r²SCAN's, whose error differs between kinds of state, so a small shift between two crystals with unlike tops may be the functional's.", "The 4f electrons of Tm are held in the core, so the line is counted from a valence band's top that leaves out their levels, though those may be the real crystal's highest filled ones.", "A positive shift is a higher binding energy than the reference's. The initial-state part is from the level's depth in the ground state, and the screening part is positive where the hole is screened less well than in the reference. Satellites, vibrations and surfaces are left out.", "The level's depth is from the crystal's own cell, and the screening part from two runs of the supercell with the same settings, with the hole and without. There the hole's atom is a species of its own, and the others may have softer PAW files.", "The reference was calculated at its measured structure.", "The remaining notes are on the crystal's structure and ground state.", "Tm is calculated as trivalent, with its 4f electrons held in the core, so their moment and levels are left out. Its PAW file is pslibrary's, regenerated with an added f projector that was set by agreement with VASP.", "Tm's empty 4f level may really lie below the conduction band, and narrow the gap.", "The gap in r²SCAN is usually too narrow, unless a real 4f level lies inside it."], "structure": {"cell": {"a": 3.413, "c": 19.455}, "sites": [["Rb", "3a", 0, 0, 0], ["Tm", "3b", 0, 0, 0.5], ["O", "6c", 0, 0, 0.2244]], "relaxed_in": "r²SCAN", "starting_structure": "a measured one from the Crystallography Open Database"}, "values": {"binding_energy_from_the_valence_band_top_eV": 109.3, "binding_energy_shift_eV": -2.7, "initial_state_part_eV": -3.74, "screening_part_eV": 1.04, "counted_from": "the valence band's top", "reference_counted_from": "the Fermi level"}, "ground_state": {"method": "r²SCAN", "program": "our DFT code", "energy_above_hull_meV_per_atom": 0, "magnetic_order_without_4f_moments": "none"}, "run_times": {"this_property": ["Our DFT code, r²SCAN DFPT permittivity and Born charges with their ground state (4 atoms, 196 k-points, 256-point k-mesh for the field's response in a reduced basis, 672-point k-mesh for the sum of the electric susceptibility): 99 s on 4 vCPUs (Intel Xeon).", "pydefect, image-charge correction: 3 s on 4 vCPUs (AMD EPYC).", "Its runs, timed or not, include those on its reference."]}}